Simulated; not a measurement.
{"formula": "KAg2CeCl8", "space_group": "P-1", "property": "band gap", "method": {"name": "HSE06, without phonons or spin–orbit coupling", "program": "dft", "known_error": "We have no test on such magnets, and in our tests on 44 magnetic insulators of 3d metals HSE06 missed the measured gap by 0.7 eV on average."}, "notes": ["Whether the gap is direct is judged in the zone of the magnetic cell, which is twice as large as the crystal's primitive cell and folds its bands.", "The remaining notes are on the crystal's structure and ground state.", "r²SCAN+rVV10 can choose the wrong magnetic order, or give one to a crystal that really has none."], "structure": {"cell": {"a": 6.345, "b": 6.256, "c": 8.763, "alpha": 97.43, "beta": 107.72, "gamma": 91.71}, "sites": [["K", "1a", 0, 0, 0], ["Ag", "2i", 0.4755, 0.3825, 0.7994], ["Ce", "1b", 0, 0, 0.5], ["Cl", "2i", 0.2117, 0.4812, 0.9595], ["Cl", "2i", 0.2323, 0.3644, 0.5123], ["Cl", "2i", 0.2343, 0.8266, 0.3234], ["Cl", "2i", 0.3025, 0.9293, 0.7693]], "relaxed_in": "r²SCAN+rVV10", "starting_structure": "a calculated one from the Alexandria database"}, "values": {"band_gap_eV": 0.48, "gap_type": "direct", "least_direct_gap_eV": 0.48, "sizes_of_the_largest_moments_within_atomic_spheres_μB": {"Ag": 0.15, "Cl": 0.1}}, "ground_state": {"method": "r²SCAN+rVV10", "program": "dft", "energy_above_hull_meV_per_atom": 74, "band_gap_eV": 0.17, "magnetic_order": "antiferromagnetic"}, "run_times": {"this_property": ["HSE06 single point with band energies, 2 runs (24 atoms, 12 k-points, spin-polarised): 6.6 min (bands at 6 k-points) and 11 min (bands at 7 k-points) on 32 vCPUs.", "PBEsol+U single point (24 atoms, 6 k-points, spin-polarised): 42 s on 4 vCPUs (Intel Xeon).", "HSE06 single point (24 atoms, 12 k-points, spin-polarised): 4.3 min on 32 vCPUs (Intel Xeon).", "Together these used 12 vCPU-hours."]}}